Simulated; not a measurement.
{"formula": "Na4ScPa3Te8", "space_group": "R-3m", "property": "relaxed structure and formation energy", "method": {"name": "r²SCAN+rVV10", "program": "dft", "known_error": "On compounds of Pa to Cm in our tests, with or without rVV10, it missed over 50 measured formation enthalpies by 0.07 to 0.08 eV per atom and 147 volumes by 2.2% on average. Its competing phases and elements may have used any of our builds. Put on one zero, their energies agreed within 0.13 meV per atom in nine of ten, but about one magnetic run in fifty ended in another state."}, "notes": ["A learned potential took the relaxation's first steps, and DFT finished it. No distortion of lower symmetry was looked for, except any that an order of spins or orbitals brings, so the crystal may be unstable against one.", "The values with spin–orbit coupling rest on a further run, with no atom moved and the spins started along c. All the others leave it out. With Pa to Cm we haven't tested the coupling's effect on the formation energy against measurement, and it can differ much between functionals and between programs.", "The hull is built from a list of measured and predicted phases of these elements, in the same method. Most of those were relaxed by a learned potential and then loosely by DFT, which in a few left the potential's cell as it was.", "In our tests the cohesive energies of 22 transition metals missed by 0.4 eV per atom on average, and a compound carries its elements' errors in proportion.", "In our tests the cohesive energies of Th to Cm missed by up to 1 eV per atom.", "A label such as Na1 counts that element's sites, in the structure's order.", "The formation energy is relative to bcc Na, hcp Sc (ferromagnetic in r²SCAN+rVV10, unlike the real metal; the moments lower that metal by about 40 meV per Sc atom), tetragonal Pa and trigonal Te.", "Our list of phases has no other structure of this formula, so none was compared.", "Few compounds of Pa have been made, so a missing competing phase is likelier than usual.", "A partly filled 5f shell has several states in r²SCAN, and a calculation can end in one that is up to 0.1 eV per atom above the lowest, with another gap and another ranking of the magnetic orders. In our tests, r²SCAN's volumes for metals with moments on uranium, plutonium or americium ran from 6% too small to 15% too large.", "Protactinium has no stable isotope, so this crystal is radioactive.", "Its band edges weren't searched for again with spin–orbit coupling, so its gap with that may be too wide. Its two gaps alone don't show whether spin–orbit coupling has inverted the bands.", "r²SCAN+rVV10 can choose the wrong magnetic order, or give one to a crystal that really has none."], "caution": "Some of these results are doubtful; see the notes after them.", "structure": {"cell": {"a": 8.625, "c": 22.883}, "sites": [["Na", "3a", 0, 0, 0], ["Na", "9e", 0.5, 0, 0], ["Sc", "3b", 0, 0, 0.5], ["Pa", "9d", 0.5, 0, 0.5], ["Te", "6c", 0, 0, 0.2493], ["Te", "18h", 0.1596, 0.8404, 0.5788]], "relaxed_in": "r²SCAN+rVV10", "before_relaxation": {"source": "a calculated one from the Alexandria database", "space_group": "R-3m", "cell": {"a": 8.606, "c": 23.376}, "sites": [["Na", "3a", 0, 0, 0], ["Na", "9e", 0.5, 0, 0], ["Sc", "3b", 0, 0, 0.5], ["Pa", "9d", 0.5, 0, 0.5], ["Te", "6c", 0, 0, 0.2477], ["Te", "18h", 0.161, 0.839, 0.5777]]}}, "values": {"formation_energy_eV_per_atom": -1.149, "energy_above_hull_meV_per_atom": 15, "cohesive_energy_eV_per_atom": 4.23, "band_gap_eV": 0.1, "density_g_per_cm3": 6.25, "volume_Å3_per_atom": 30.71, "magnetic_order": "antiferromagnetic", "kind_of_order_is_decided_in_this_method": true, "net_moment_μB_per_formula_unit": 0.0, "formation_energy_with_spin_orbit_eV_per_atom": -1.138, "band_gap_with_spin_orbit_eV": 0.1, "dimensions_of_bonding": 3, "is_polar": false, "nearest_neighbours_Å": {"Sc–Te": 2.99, "Pa–Te": 3.12, "Na–Te": 3.15}, "neighbours": {"Na1": "6 Te at 3.28 Å [NaTe₆ octahedron, angles 86 to 94°]", "Na2": "6 Te (2 at 3.15 and 4 at 3.16 Å) [NaTe₆ octahedron, angles 82 to 98°]", "Sc": "6 Te at 2.99 Å [ScTe₆ octahedron]", "Pa": "6 Te (4 at 3.12 and 2 at 3.13 Å) [PaTe₆ octahedron]", "Te1": "3 Pa at 3.13 Å and 3 Na at 3.15 Å", "Te2": "1 Sc at 2.99 Å, 2 Pa at 3.12 Å and 3 Na (2 at 3.16 and 1 at 3.28 Å)"}, "lowest_mixture_of_other_formulas": [{"formula": "Na2PaTe3", "space_group": "C2/m", "share_of_atoms": 0.562, "formation_energy_eV_per_atom": -1.164, "structure_is_from": "Alexandria"}, {"formula": "NaScTe2", "space_group": "R-3m", "share_of_atoms": 0.25, "formation_energy_eV_per_atom": -1.409, "structure_is_by_analogy": true}, {"formula": "Pa7Te12", "space_group": "P-6", "share_of_atoms": 0.139, "formation_energy_eV_per_atom": -1.039, "structure_is_by_analogy": true}, {"formula": "Pa7Te", "space_group": "Fm-3m", "share_of_atoms": 0.049, "formation_energy_eV_per_atom": -0.245, "structure_is_from": "Alexandria"}], "energy_above_that_mixture_meV_per_atom": 15}, "notes_on_the_results": {"notes": ["Through its 6 Te, Na1 shares edges with 6 Na and 6 Pa, and corners with 6 Sc. Through its 6 Te, Na2 shares edges with 6 Na, 2 Sc and 4 Pa, and corners with 6 Pa. Through its 6 Te, Sc shares edges with 6 Na and 6 Pa, and corners with 6 Na. Through its 6 Te, Pa shares edges with 6 Na, 2 Sc and 4 Pa, and corners with 6 Na.", "The moments on protactinium are the spins alone, without the orbital moment, which opposes the spin and is usually as large or larger. The real moments on protactinium, and their order, may be quite different, and in many such metals they vanish.", "Whether the band gap is direct is left open, since the calculated cell, of 32 atoms, is nearly 8 copies of a smaller one, whose bands it folds together.", "In r²SCAN+rVV10, a gap as narrow as this crystal's is often half the real one, or less."]}, "run_times": {"relaxation_and_ground_state": ["The learned potential PET-MAD, first guess at the structure, which DFT may not use (16 atoms): 13 s on 4 vCPUs (AMD EPYC).", "r²SCAN+rVV10 single point, 2 runs (16 atoms): 23 s (98 k-points, light settings) and 37 s (25 k-points, spin-polarised) on 4 vCPUs (Intel Xeon).", "r²SCAN+rVV10 single point, 11 runs (spin-polarised): from 11 s (16 atoms, 98 k-points, light settings) to 3.0 min (64 atoms, 64 k-points, light settings) on 16 vCPUs (Intel Xeon), summing to 15 min.", "r²SCAN+rVV10 relaxation (16 atoms, 108 k-points, spin-polarised, 5 steps): 35 s on 16 vCPUs (Intel Xeon).", "r²SCAN+rVV10 single point with band energies, 3 runs (32 atoms, spin-polarised): from 48 s (32 k-points, bands at 7 k-points) to 2.4 min (256 k-points, bands at 35 k-points) on 16 vCPUs (Intel Xeon), summing to 4.8 min.", "r²SCAN+rVV10+SOC single point with band energies (32 atoms, 32 k-points, bands at 7 k-points): 2.9 min on 16 vCPUs (Intel Xeon).", "Together these used 6.2 vCPU-hours."]}}